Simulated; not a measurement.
{"material": "amorphous Sr₀.₈Ga₀.₂O₁.₁ on 4H-SiC", "family": "amorphous insulators on GaN and silicon carbide", "design": {"channel": "4H-SiC", "host": "Sr", "guest": "Ga", "share": 0.2, "nitrogen": 0}, "what": "one cell of amorphous Sr₀.₈Ga₀.₂O₁.₁", "formula": "Ga10Sr40O55", "method": "Quenched from the melt with the learned potential PET-MAD, which also gave the vibrations, and relaxed with its cell in r²SCAN (our DFT code). The gap with vibrations is from one snapshot, so its difference from the gap at rest is noisy. A gap is at Γ. It passes over one filled level for every 20 anions, and up to as many empty ones that are spread over fewer than ten atoms. Our DFT code is version 0.2.0, and VASP is version 6.6.1, in our patched build r10. PET-MAD gives forces in two ways, as the gradient of its energy and by a quicker direct prediction, which needn't agree with it. This cell was quenched with the gradient, and the glasses in the method's own check against measurements with the direct forces. The optical permittivity is from r²SCAN in VASP.", "check_against_measurements": {"summary": "Barriers for holes were compared with 18 photoemission values from three groups, mostly of simple oxides on GaN. A change of insulator within one group's values was 0.63 eV off, against 1.03 eV for predicting no change, but among the metal oxides alone it was hardly better than predicting no change. Barriers for electrons failed the same check (1.6 eV off, no better than no change), and oxynitrides, the interface's own dipole and the other properties are unchecked.", "properties": {"barrier for holes": {"bar": "missed, with an error in a change of 0.63 eV, where 0.5 was allowed and predicting no change gives 1.03", "least_change_taken_as_resolved": "0.65 eV"}}, "failed": {"barrier for electrons": "an error in a change of 1.63 eV, against a bar of 0.50 and 1.60 for predicting no change"}}, "known_limit": "Against 12 measured cases on GaN and SiC, ten of this method's conduction edges were within about 0.8 eV, as often high as low. MgO's was about 3 eV too low, and that of an oxide of Al and Ti 1.5 eV too high. So a change in the barrier for electrons between insulators was no better than predicting none.", "caveats": ["By our own rule, a cell is partly crystallised if its cations' strongest Bragg peak is over half a perfect crystal's. Glassy ones have 0.15 to 0.4 of it, and some lie between.", "The hybrid's gaps of these glasses can miss those of real films by about 2 eV either way. Silica's is 9.9 eV against a measured 8.9 (Afanas'ev and Stesmans, 2000), and MgO's barriers on GaN are 2.3 eV for holes and 0.1 for electrons, against a measured 1.2 and 2.8 (Supardan and colleagues, 2019)."], "quench_ps": 13.8, "partly_crystallised": false, "density_g_cm3": 4.512, "optical_permittivity_zz": 3.246, "gap_ev": {"r2scan": 2.847, "hse06": 3.823, "dielectric_dependent_pbe0": 5.052, "dielectric_dependent_pbe0_with_vibrations": 4.903}, "cations": {"Ga": {"anions_around": 4.0, "median_bond_angstrom": 1.866}, "Sr": {"anions_around": 5.5, "median_bond_angstrom": 2.528}}, "largest_force_left_ev_angstrom": 0.03, "structure_from_learned_potential": {"lattice_angstrom": [[12.314, 0.0, 0.0], [0.0, 12.314, 0.0], [0.0, 0.0, 12.314]], "sites_fractional": [["Ga", 0.0117, 0.0514, 0.1528], ["O", 0.4034, 0.481, 0.7097], ["O", 0.2881, 0.2726, 0.735], ["Ga", 0.8971, 0.7505, 0.9158], ["Sr", 0.3714, 0.3813, 0.3862], ["O", 0.2315, 0.6284, 0.8314], ["O", 0.9999, 0.0981, 0.2958], ["Sr", 0.4804, 0.2089, 0.7868], ["O", 0.9635, 0.312, 0.4978], ["O", 0.5149, 0.3693, 0.1389], ["O", 0.0729, 0.9109, 0.1714], ["O", 0.2609, 0.966, 0.891], ["O", 0.1649, 0.1334, 0.4917], ["O", 0.8877, 0.0716, 0.0752], ["Sr", 0.2442, 0.986, 0.0959], ["Ga", 0.0692, 0.7267, 0.4988], ["Sr", 0.7887, 0.5159, 0.862], ["Sr", 0.6511, 0.6765, 0.0494], ["Ga", 0.3455, 0.3665, 0.6329], ["Sr", 0.0454, 0.5798, 0.8037], ["O", 0.924, 0.4201, 0.7337], ["Ga", 0.6444, 0.7661, 0.2854], ["Sr", 0.0678, 0.3324, 0.0765], ["Sr", 0.9207, 0.029, 0.8858], ["Sr", 0.0957, 0.5224, 0.3317], ["Sr", 0.6239, 0.2272, 0.4861], ["O", 0.6974, 0.4898, 0.0395], ["Sr", 0.8942, 0.8238, 0.6522], ["O", 0.0871, 0.7151, 0.6477], ["O", 0.7462, 0.6618, 0.2405], ["O", 0.4406, 0.5446, 0.3461], ["O", 0.8958, 0.3467, 0.9639], ["Sr", 0.7339, 0.2408, 0.9987], ["Sr", 0.4368, 0.6525, 0.8331], ["O", 0.5924, 0.3421, 0.8891], ["Sr", 0.5089, 0.0198, 0.2817], ["O", 0.7037, 0.9013, 0.2731], ["O", 0.4403, 0.9499, 0.1134], ["O", 0.7166, 0.0701, 0.9033], ["Sr", 0.8655, 0.2539, 0.3285], ["Ga", 0.5623, 0.43, 0.0061], ["O", 0.248, 0.3843, 0.2181], ["Ga", 0.5913, 0.2724, 0.2297], ["Sr", 0.106, 0.7364, 0.071], ["Sr", 0.853, 0.2187, 0.6456], ["Sr", 0.2, 0.1531, 0.873], ["O", 0.3629, 0.9212, 0.4234], ["Sr", 0.7217, 0.9568, 0.4695], ["O", 0.0051, 0.8645, 0.4679], ["O", 0.4459, 0.5215, 0.9846], ["Sr", 0.3647, 0.2305, 0.1388], ["Sr", 0.9151, 0.7678, 0.2983], ["Sr", 0.7216, 0.9804, 0.0901], ["Sr", 0.984, 0.0604, 0.4832], ["O", 0.3019, 0.7434, 0.1275], ["O", 0.6903, 0.3407, 0.3155], ["O", 0.6369, 0.1523, 0.1548], ["O", 0.1147, 0.387, 0.8873], ["O", 0.8034, 0.1318, 0.4746], ["O", 0.4781, 0.2246, 0.3193], ["O", 0.5256, 0.7314, 0.1914], ["O", 0.5838, 0.7444, 0.4175], ["O", 0.9453, 0.6209, 0.9764], ["O", 0.0071, 0.1935, 0.7828], ["O", 0.9632, 0.6316, 0.4493], ["O", 0.5581, 0.0482, 0.4722], ["O", 0.0214, 0.642, 0.2068], ["Sr", 0.188, 0.8199, 0.7925], ["Sr", 0.4877, 0.9036, 0.5838], ["O", 0.1163, 0.1404, 0.0748], ["Sr", 0.6065, 0.6616, 0.592], ["Sr", 0.2734, 0.6161, 0.6105], ["Sr", 0.5936, 0.422, 0.7], ["O", 0.0133, 0.8417, 0.8853], ["Sr", 0.3735, 0.5427, 0.1623], ["Sr", 0.2989, 0.435, 0.8732], ["O", 0.2799, 0.0952, 0.2663], ["O", 0.9821, 0.3857, 0.2375], ["O", 0.2412, 0.4197, 0.5366], ["O", 0.508, 0.7926, 0.9576], ["O", 0.5517, 0.0059, 0.7512], ["O", 0.4549, 0.2931, 0.5656], ["O", 0.1989, 0.6975, 0.4304], ["Ga", 0.982, 0.3307, 0.8432], ["Sr", 0.6667, 0.8112, 0.8095], ["O", 0.4203, 0.735, 0.6514], ["O", 0.6253, 0.6061, 0.7907], ["Sr", 0.3888, 0.7347, 0.363], ["O", 0.6995, 0.8267, 0.6184], ["Sr", 0.1821, 0.9368, 0.3593], ["O", 0.6897, 0.485, 0.5411], ["Sr", 0.8828, 0.4844, 0.548], ["Sr", 0.6342, 0.5241, 0.3513], ["Sr", 0.1411, 0.2271, 0.3141], ["Ga", 0.6896, 0.0701, 0.7542], ["O", 0.826, 0.0164, 0.7045], ["O", 0.3747, 0.1783, 0.9515], ["O", 0.8532, 0.6925, 0.7831], ["O", 0.7787, 0.8158, 0.979], ["Ga", 0.4345, 0.8028, 0.0915], ["Sr", 0.8748, 0.5233, 0.1404], ["O", 0.667, 0.2119, 0.6963], ["Sr", 0.1178, 0.281, 0.6127], ["Sr", 0.3606, 0.1163, 0.4591], ["Sr", 0.4512, 0.9902, 0.922]]}, "structure_after_r2scan": {"lattice_angstrom": [[12.483, 0.262, -0.178], [0.262, 12.059, 0.014], [-0.178, 0.014, 12.434]], "sites_fractional": [["Ga", 0.011, 0.0557, 0.1536], ["O", 0.4034, 0.4745, 0.7127], ["O", 0.2892, 0.2701, 0.7271], ["Ga", 0.8972, 0.7448, 0.9248], ["Sr", 0.3691, 0.3843, 0.3831], ["O", 0.236, 0.6264, 0.8196], ["O", 0.0061, 0.104, 0.2948], ["Sr", 0.4793, 0.2093, 0.7851], ["O", 0.9646, 0.2985, 0.4955], ["O", 0.5122, 0.3718, 0.1348], ["O", 0.0792, 0.9154, 0.1744], ["O", 0.2632, 0.9694, 0.8903], ["O", 0.1714, 0.1283, 0.4875], ["O", 0.8806, 0.0755, 0.0859], ["Sr", 0.2403, 0.9862, 0.0934], ["Ga", 0.0618, 0.7344, 0.5041], ["Sr", 0.7955, 0.5116, 0.8621], ["Sr", 0.6414, 0.6663, 0.0467], ["Ga", 0.3441, 0.3657, 0.6286], ["Sr", 0.0477, 0.5802, 0.8022], ["O", 0.9325, 0.4249, 0.7285], ["Ga", 0.6392, 0.7599, 0.2814], ["Sr", 0.064, 0.3356, 0.0721], ["Sr", 0.9285, 0.0442, 0.8987], ["Sr", 0.0991, 0.5292, 0.3327], ["Sr", 0.6226, 0.2272, 0.4838], ["O", 0.7013, 0.4754, 0.035], ["Sr", 0.8916, 0.833, 0.6618], ["O", 0.0821, 0.728, 0.6526], ["O", 0.7418, 0.6519, 0.2396], ["O", 0.4413, 0.5441, 0.3431], ["O", 0.8991, 0.3281, 0.9459], ["Sr", 0.7375, 0.2415, 0.0062], ["Sr", 0.4398, 0.6541, 0.8243], ["O", 0.5878, 0.3367, 0.8883], ["Sr", 0.5107, 0.0133, 0.2805], ["O", 0.6988, 0.8955, 0.2729], ["O", 0.4351, 0.9548, 0.1114], ["O", 0.7216, 0.0686, 0.9096], ["Sr", 0.8626, 0.2518, 0.3251], ["Ga", 0.5621, 0.4267, 0.0037], ["O", 0.2448, 0.3938, 0.217], ["Ga", 0.5878, 0.2698, 0.2267], ["Sr", 0.1005, 0.7403, 0.0807], ["Sr", 0.8497, 0.215, 0.6443], ["Sr", 0.2005, 0.1597, 0.8688], ["O", 0.3686, 0.9253, 0.4197], ["Sr", 0.7268, 0.9503, 0.4666], ["O", 0.9816, 0.8677, 0.4718], ["O", 0.4527, 0.5321, 0.9817], ["Sr", 0.3619, 0.2349, 0.1391], ["Sr", 0.9016, 0.7679, 0.3064], ["Sr", 0.7242, 0.9756, 0.0915], ["Sr", 0.9884, 0.0669, 0.4802], ["O", 0.2976, 0.7511, 0.1055], ["O", 0.6857, 0.3339, 0.3151], ["O", 0.6332, 0.1474, 0.1523], ["O", 0.1194, 0.3814, 0.8859], ["O", 0.8034, 0.1283, 0.4736], ["O", 0.4776, 0.2245, 0.3141], ["O", 0.5209, 0.7283, 0.1883], ["O", 0.5954, 0.7333, 0.4162], ["O", 0.9527, 0.608, 0.9767], ["O", 0.0169, 0.1893, 0.7682], ["O", 0.9676, 0.6289, 0.4538], ["O", 0.5619, 0.0449, 0.4708], ["O", 0.0119, 0.6487, 0.212], ["Sr", 0.1767, 0.8225, 0.8073], ["Sr", 0.4977, 0.9108, 0.5898], ["O", 0.1005, 0.1365, 0.058], ["Sr", 0.6209, 0.6596, 0.5947], ["Sr", 0.2673, 0.6185, 0.6168], ["Sr", 0.5941, 0.4176, 0.7014], ["O", 0.0095, 0.8396, 0.9047], ["Sr", 0.3776, 0.5533, 0.1598], ["Sr", 0.3054, 0.4294, 0.8749], ["O", 0.2733, 0.1038, 0.2605], ["O", 0.9824, 0.3846, 0.2383], ["O", 0.238, 0.4233, 0.5319], ["O", 0.5059, 0.7954, 0.9547], ["O", 0.5568, 0.0076, 0.759], ["O", 0.4525, 0.2925, 0.5597], ["O", 0.192, 0.7116, 0.4382], ["Ga", 0.9904, 0.3265, 0.8333], ["Sr", 0.6703, 0.8137, 0.8165], ["O", 0.4287, 0.7246, 0.6212], ["O", 0.6287, 0.6071, 0.7912], ["Sr", 0.395, 0.7293, 0.4061], ["O", 0.6966, 0.8329, 0.6241], ["Sr", 0.1856, 0.9423, 0.3573], ["O", 0.6942, 0.4724, 0.544], ["Sr", 0.8865, 0.4785, 0.5428], ["Sr", 0.6323, 0.521, 0.3537], ["Sr", 0.1361, 0.2382, 0.3189], ["Ga", 0.6924, 0.0725, 0.7624], ["O", 0.8289, 0.0203, 0.7183], ["O", 0.3703, 0.195, 0.9486], ["O", 0.8548, 0.6961, 0.789], ["O", 0.7756, 0.7977, 0.9907], ["Ga", 0.4313, 0.805, 0.0862], ["Sr", 0.8734, 0.5297, 0.1438], ["O", 0.666, 0.2129, 0.6969], ["Sr", 0.1218, 0.2767, 0.6091], ["Sr", 0.3631, 0.1196, 0.4507], ["Sr", 0.4495, 0.9972, 0.9254]]}, "run_times": ["r²SCAN and HSE06 on the channel's crystal in our DFT code (8 atoms): 8 s on 16 vCPUs (Intel Xeon).", "melt and quench of the insulator on the channel with PET-MAD, 10 runs (285 atoms): 1,102 to 1,656 s each on 16 vCPUs (AMD EPYC).", "r²SCAN relaxation of the stack in our DFT code, 10 runs (381 atoms): 275 to 847 s each on 16 vCPUs (AMD EPYC, Intel Xeon).", "melt, quench and vibrations of the glass with PET-MAD, on its energy's gradient, 6 runs (105 atoms): 2,584 to 2,946 s each on 4 vCPUs (AMD EPYC).", "r²SCAN relaxation of the glass in our DFT code, 6 runs (105 atoms): 150 to 628 s each on 16 vCPUs (AMD EPYC, Intel Xeon).", "levels of the glass in our DFT code, once with HSE06 and twice with dielectric-dependent PBE0, 6 runs (105 atoms): 450 to 543 s each on 16 vCPUs (AMD EPYC, Intel Xeon)."]}